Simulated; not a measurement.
{"formula": "Sc2V3O8", "space_group": "P-1", "property": "Bader charges", "method": {"name": "r²SCAN+U (U = 1 eV on V), with Bader's analysis of the density", "program": "our DFT code", "known_error": "In our tests on over 100 crystals, our DFT code's and VASP's mean charges of an element differed by 0.01 e in the median, and by about 0.3 e at most, in perchlorates, where our DFT code's match a calculation with all the electrons."}, "notes": ["Sites are numbered by element in the order of the structure's list, and are given only where an element's atoms differ by 0.05 e or more.", "A Bader charge is not an oxidation state: in a salt it's usually smaller, and in an alloy it also counts how the atoms share the space.", "Our own script averages the atoms' charges, and gives any maximum of the density on a bond between two like atoms of a non-metal or metalloid to those atoms.", "The remaining notes are on the crystal's structure and ground state.", "In our tests on oxides, the gap in r²SCAN with a U missed measured ones by 0.5 eV on average, and was about as often too wide as too narrow.", "r²SCAN+U can choose the wrong magnetic order, or give one to a crystal that really has none.", "With a U, an order of the d orbitals can distort a crystal far more than it really does."], "caution": "The crystal's structure or ground state is in some doubt; see the notes after the results.", "values": {"mean_charges_e": {"Sc": 2.12, "V": 2.02, "O": -1.29}, "charges_of_unlike_sites_e": {"V1": 1.96, "V2": 2.05, "O1": -1.31, "O2": -1.32, "O3": -1.22, "O4": -1.3}, "mean_basin_volumes_Å3": {"Sc": 8.9, "V": 7.4, "O": 12.8}}, "structure": {"cell": {"a": 4.981, "b": 5.753, "c": 6.01, "alpha": 118.35, "beta": 107.87, "gamma": 90.23}, "sites": [["Sc", "2i", 0.1648, 0.7305, 0.4632], ["V", "1a", 0, 0, 0], ["V", "2i", 0.4979, 0.7361, 0.0088], ["O", "2i", 0.0917, 0.1135, 0.7626], ["O", "2i", 0.0919, 0.6477, 0.7621], ["O", "2i", 0.4139, 0.6191, 0.2195], ["O", "2i", 0.4313, 0.1157, 0.2154]], "relaxed_in": "r²SCAN+U (U = 1 eV on V)", "starting_structure": "a calculated one from the Alexandria database"}, "ground_state": {"method": "r²SCAN+U", "program": "our DFT code", "energy_above_hull_meV_per_atom": 9, "magnetic_order": "antiferromagnetic", "kind_of_order_is_decided_in_this_method": false}, "notes_on_the_results": {"notes": ["The remaining notes are on the crystal's structure and ground state.", "The crystal's relaxation began in space group C2/m with 13 atoms in the primitive cell, and didn't keep that symmetry.", "The magnetic order is undecided, since an order in a larger cell might lie lower by a rougher run, and the search that included it couldn't be completed.", "Against the structure on which the magnetic orders were first compared, the lowest one's relaxation shifts atoms by up to 0.06 Å."]}, "run_times": {"this_property": ["Our DFT code, r²SCAN+U single point with Bader charges (26 atoms, 144 k-points, spin-polarised): 63 s on 16 vCPUs (AMD EPYC)."]}}